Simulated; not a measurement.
{"formula": "Rb2PaO4", "space_group": "I4/mmm", "property": "electric field gradients and quadrupole couplings", "method": {"name": "r²SCAN", "program": "dft", "known_error": "In our tests on 74 crystals, none a known magnet or with a U, 83 quadrupole couplings lay typically 10% from the measured ones, but small ones can be far off, and in four salts with nearly degenerate d orbitals Fe's Mössbauer splittings were mostly 1.6 to 3 times too large."}, "notes": ["The gradients are for atoms at rest. Vzz is the tensor's principal value of largest size. A coupling is the size of eQVzz/h, for the isotope's tabulated quadrupole moment Q (Stone, IAEA, INDC(NDS)-0833, 2021). A site's number counts its element's sites in the structure's order.", "Spin–orbit coupling is left out, which can move the gradients at and beside Pa. In our tests it moved some heavy elements' by next to nothing, and Bi's in Bi₂Se₃ by over half.", "The gradients are those of the magnetic state, whose order, uneven filling of the orbitals or slight distortion can give a site a gradient or an asymmetry that the structure's symmetry forbids. Where it makes a site's atoms differ, the largest is given. An NQR line leaves out the hyperfine field of that order, which would split it.", "The remaining notes are on the crystal's structure and ground state.", "Few compounds of Pa have been made, so a missing competing phase is likelier than usual.", "Without a U, r²SCAN can turn an insulating oxide or halide with moments into a metal.", "r²SCAN can give a metal moments that are too large, or that the real one lacks, and can choose the wrong order."], "caution": "Some of these results are doubtful; see the notes after them.", "structure": {"cell": {"a": 4.436, "c": 13.986}, "sites": [["Rb", "4e", 0, 0, 0.3478], ["Pa", "2a", 0, 0, 0], ["O", "4c", 0, 0.5, 0], ["O", "4e", 0, 0, 0.1437]], "relaxed_in": "r²SCAN", "starting_structure": "a calculated one from the Alexandria database"}, "values": {"sites": {"Rb": {"Vzz_1e21_V_per_m2": -1.24, "asymmetry": 0.0, "Vzz_axis": "along c (towards a neighbouring O)", "isotope": "87Rb", "quadrupole_coupling_size_MHz": 3.99, "highest_NQR_line_MHz": 1.99}, "Pa": {"Vzz_1e21_V_per_m2": null}, "O1": {"Vzz_1e21_V_per_m2": 1.42, "asymmetry": 0.3, "isotope": "17O", "quadrupole_coupling_size_MHz": 0.878, "highest_NQR_line_MHz": 0.259}, "O2": {"Vzz_1e21_V_per_m2": 7.52, "asymmetry": 0.0, "isotope": "17O", "quadrupole_coupling_size_MHz": 4.66, "highest_NQR_line_MHz": 1.4}}}, "ground_state": {"method": "r²SCAN", "program": "dft", "energy_above_hull_meV_per_atom": 72, "magnetic_order": "ferromagnetic", "kind_of_order_is_decided_in_this_method": false}, "notes_on_the_results": {"notes": ["In 10²¹ V/m², Vzz comes out as +109 (asymmetry 0.00) at Pa. That isn't given as a value, since the f shell may be partly filled, and this calculation can't be relied on for which of its orbitals are filled.", "At O1 and O2, a coarser mesh of k-points may change the gradient by up to a quarter, or by 0.04 × 10²¹ V/m² where it is small.", "The remaining notes are on the crystal's structure and ground state.", "The magnetic order is undecided, since the lowest states are too close to rank with confidence.", "Spin–orbit coupling takes the ground state's density of states at the Fermi level from 0.23 to 0.46 per eV per atom.", "Spin–orbit coupling takes the ground state's largest spin moment from 0.27 to 0.07 μB."]}, "run_times": {"this_property": ["r²SCAN single point with electric field gradients, 2 runs (7 atoms, spin-polarised): 34 s (3,087 k-points) and 41 s (1,600 k-points) on 16 vCPUs (Intel Xeon)."]}}